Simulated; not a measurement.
{"formula": "CaCO3", "space_group": "R-3c", "property": "relaxed structure and ground state", "method": {"name": "LAK", "program": "VASP 6.6.1", "in_general": "The crystal is relaxed with density functional theory in VASP, a plane-wave PAW code, using LAK, a meta-GGA functional, with spin. DFT starts from a learned potential's guess (PET-MAD or PET-OMat) where that lies near the starting structure, and from the starting structure too where the guess goes far. A few collinear magnetic orders are tried wherever a moment survives, and the relaxation keeps the starting symmetry unless such an order lowers it. All this is at 0 K, for perfectly ordered crystals, without zero-point energy, spin–orbit coupling, a Hubbard U or long-range dispersion forces. VASP gives the energies, forces and stresses, and our own optimiser moves the atoms and the cell, with the stress corrected for the finite cutoff."}, "values": {"volume_Å3_per_atom": 12.3, "density_g_per_cm3": 2.7, "formation_energy_eV_per_atom": -2.458, "band_gap_eV": 5.82, "least_direct_gap_eV": 6.01, "magnetic_order": "none"}, "structure": {"cell": {"a": 5.01, "c": 16.973}, "sites": [["Ca", "6b", 0, 0, 0], ["C", "6a", 0, 0, 0.25], ["O", "18e", 0.2572, 0, 0.25]], "relaxed_in": "LAK", "starting_structure": "a measured one from the Crystallography Open Database", "before_relaxation": {"space_group": "R-3c", "cell": {"a": 4.988, "c": 17.061}, "sites": [["Ca", "6b", 0, 0, 0], ["C", "6a", 0, 0, 0.25], ["O", "18e", 0.2567, 0, 0.25]]}}, "measured": ["Measured at 297 K: a = 4.988 Å and c = 17.061 Å (Markgraf and Reeder, American Mineralogist 70, 590, 1985; COD 9000965). The relaxed volume is 0.4% larger. In the measured cell, the relaxed fractional coordinates put every atom within 0.01 Å of its measured place."], "notes_on_the_results": {"notes": ["Relaxed CaCO₃: space group R-3c, 10 atoms in the primitive cell, 12.30 Å³ per atom, 2.70 g/cm³", "Neighbours: Ca has 6 O at 2.36 Å [CaO₆ octahedron]. C has 3 O at 1.29 Å. O has 1 C at 1.29 Å and 2 Ca at 2.36 Å.", "Formation energy: −2.458 eV per atom, from fcc Ca (space group Fm-3m), graphite (space group P6_3/mmc) and O₂ molecules.", "Magnetism: no moments survive from a start with parallel spins.", "Band gap (LAK): 5.82 eV, indirect, from the zone-boundary point k = (0, 0.5, 1) to a point near k = (0, 0, 0.96). The least direct gap is 6.01 eV, at the zone-boundary point k = (0, 0.5, 1). Here k is in the reciprocal axes of the conventional cell."]}, "run_times": {"this_calculation": ["VASP, LAK single point, 2 runs (10 atoms): 79 s (50 k-points, spin-polarised, light settings) and 86 s (196 k-points) on 4 vCPUs (AMD EPYC).", "The learned potential PET-OMat, finite-difference Hessian to precondition DFT's relaxation (10 atoms): 10 s on 4 vCPUs (Intel Xeon).", "VASP, LAK relaxation (10 atoms, 50 k-points, 3 steps): 2.3 min on 4 vCPUs (AMD EPYC).", "VASP, LAK single point with band energies (10 atoms, 108 k-points, bands at 79 k-points): 5.5 min on 4 vCPUs (AMD EPYC).", "Together these used 43 vCPU-minutes."]}}